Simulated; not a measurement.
{"formula": "YAuOS", "space_group": "P222_1", "property": "effective masses", "method": {"name": "r²SCAN without spin–orbit coupling or phonons, as the bare bands' conductivity masses, averaged over each edge's carriers at 300 K", "program": "The DFT code and BoltzTraP2 26.3.1", "known_error": "In our tests against HSE06 with spin–orbit coupling, r²SCAN's mean masses were 8% off for the electrons of 12 semiconductors and 13% off for the holes of nine, which were mostly too light."}, "notes": ["A carrier's mass is the harmonic mean over directions.", "The distance to the next band is the least at one k-point, among the states within 0.1 eV of the edge.", "Spin–orbit coupling on its heavy atoms can change the masses markedly.", "Values are capped at 50 mₑ. A heavier mass is only rough, and the interpolation's noise can make it far too light.", "Coordinates of k are in the reciprocal axes of the conventional cell.", "The remaining notes are on the crystal's structure and ground state.", "In our tests on compounds of Rh, Ir, Pd, Pt or Au with oxygen or a halogen, the gap in r²SCAN was typically 30 to 50% narrower than HSE06's, which may itself be too wide."], "caution": "Some of these results are doubtful; see the notes after them.", "values": {"electron_mass_mₑ": 1.0, "electron_masses_by_direction_mₑ": {"along c": 0.62, "along a": 0.79, "along b": "over 50"}, "electron_density_of_states_mass_mₑ": 1.7, "effective_density_of_conduction_states_at_300_K_per_cm3": 5.7e+19, "conduction_bottom_at": "zone-boundary point k = (0, 0.5, 0)", "distance_to_the_next_conduction_band_eV": 0.08, "hole_mass_mₑ": 1.3, "hole_masses_by_direction_mₑ": {"along c": 0.98, "along a": 1.1, "along b": 3.3}, "hole_density_of_states_mass_mₑ": 2.2, "effective_density_of_valence_states_at_300_K_per_cm3": 8.2e+19, "valence_top_at": "near k = (0.5, 0, 0.47)", "distance_to_the_next_valence_band_eV": 0.0}, "structure": {"cell": {"a": 5.63, "b": 10.704, "c": 5.626}, "sites": [["Y", "2c", 0, 0.401, 0.25], ["Y", "2d", 0.5, 0.599, 0.25], ["Au", "2a", 0.6845, 0, 0], ["Au", "2c", 0, 0.7796, 0.25], ["O", "2b", 0.2518, 0.5, 0], ["O", "2b", 0.7519, 0.5, 0], ["S", "4e", 0.2941, 0.2134, 0.4627]], "relaxed_in": "r²SCAN", "starting_structure": "a calculated one from the Open Quantum Materials Database"}, "ground_state": {"method": "r²SCAN", "program": "dft", "energy_above_hull_meV_per_atom": 84, "magnetic_order": "none"}, "notes_on_the_results": {"notes": ["Electrons, whose edge lies at the zone-boundary point k = (0, 0.5, 0): 0.62 mₑ along c, 0.79 along a and 77 along b, with a harmonic mean of 1.04. Their density-of-states mass, with all bands and valleys, is 1.73 mₑ. At the edge's own wavevector, the next band lies 0.11 eV higher. Among the states within 0.1 eV of the edge, that vertical distance falls to about 0.08 eV.", "HSE06 puts the valence top at zone-boundary point k = (0, 0.5, 0), so the holes' masses may differ from these.", "The remaining notes are on the crystal's structure and ground state.", "The crystal's relaxation began in space group P2_1 with 16 atoms in the primitive cell, and ended within 0.03 Å of the higher symmetry of space group P222_1."]}, "run_times": {"this_property": ["r²SCAN single point with band energies, 6 runs (16 atoms, 36 k-points): from 10 s (bands at 35 k-points) to 39 s (bands at 320 k-points) on 16 vCPUs (AMD EPYC), summing to 2.6 min.", "BoltzTraP2, band interpolation and Boltzmann transport (16 atoms, 5 bands, 592 irreducible k-points): 25 s on 4 vCPUs (AMD EPYC).", "Together these used 44 vCPU-minutes."]}}